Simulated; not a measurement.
{"formula": "Sr4HgSn2", "space_group": "R-3m", "property": "band gap", "method": {"name": "HSE06, without phonons or spin–orbit coupling, but for the values that name the coupling", "program": "dft", "known_error": "In our tests on 27 semiconductors to which it gave under 1 eV, HSE06 missed the measured gap by 0.2 eV on average."}, "notes": ["The change that spin–orbit coupling makes to the gap is from HSE06 made self-consistent with it.", "In our tests on 16 gaps under 4 eV, HSE06 with the coupling was 0.2 eV narrower than measured on average, and it can be 1 eV narrower in an ionic crystal.", "Coordinates of k are in the reciprocal axes of the conventional cell."], "values": {"band_gap_eV": 0.34, "gap_type": "indirect", "valence_top_at": "zone-boundary point k = (0, 0, 1.5)", "conduction_bottom_at": "zone-boundary point k = (0.5, 0, 0.5)", "least_direct_gap_eV": 0.99, "least_direct_gap_at": "zone-boundary point k = (0, 0, 1.5)", "band_gap_with_spin_orbit_eV": 0.28, "least_direct_gap_with_spin_orbit_eV": 0.64}, "structure": {"cell": {"a": 5.681, "c": 27.804}, "sites": [["Sr", "6c", 0, 0, 0.1242], ["Sr", "6c", 0, 0, 0.3744], ["Hg", "3a", 0, 0, 0], ["Sn", "6c", 0, 0, 0.2486]], "relaxed_in": "r²SCAN", "starting_structure": "a calculated one from the Alexandria database"}, "ground_state": {"method": "r²SCAN", "program": "dft", "energy_above_hull_meV_per_atom": 6, "band_gap_eV": 0.29, "band_gap_with_spin_orbit_eV": 0.24, "magnetic_order": "none"}, "run_times": {"this_property": ["HSE06 single point with band energies, 3 runs (7 atoms): from 11 s (16 k-points, bands at 2 k-points) to 23 s (64 k-points, bands at 3 k-points) on 16 vCPUs (AMD EPYC), summing to 49 s.", "HSE06+SOC single point with band energies (7 atoms, 16 k-points, bands at 2 k-points): 37 s on 16 vCPUs (AMD EPYC).", "Together these used 23 vCPU-minutes."]}}